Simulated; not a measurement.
{"formula": "BaMg4In", "space_group": "Cmcm", "property": "relaxed structure and formation energy", "method": {"name": "r²SCAN", "program": "dft", "known_error": "On alloys and other crystals with few anions or none in our tests, it missed measured formation enthalpies by 0.05 eV per atom and volumes by 1.5% on average. Its competing phases and elements may have used any of our builds. Put on one zero, their energies agreed within 0.13 meV per atom in nine of ten, but about one magnetic run in fifty ended in another state."}, "notes": ["A learned potential took the relaxation's first steps, and DFT finished it. No distortion of lower symmetry was looked for, except any that an order of spins or orbitals brings, so the crystal may be unstable against one.", "The hull is built from a list of measured and predicted phases of these elements, in the same method. Most of those were relaxed by a learned potential and then loosely by DFT, which in a few left the potential's cell as it was.", "The states at the Fermi level are averaged over about 0.1 eV.", "A label such as Mg1 counts that element's sites, in the structure's order.", "The formation energy is relative to bcc Ba, hcp Mg and tetragonal In.", "Our list of phases has no other structure of this formula, so none was compared."], "structure": {"cell": {"a": 4.852, "b": 18.396, "c": 7.806}, "sites": [["Ba", "4c", 0, 0.3736, 0.25], ["Mg", "4a", 0, 0, 0], ["Mg", "4c", 0, 0.5736, 0.25], ["Mg", "8f", 0, 0.1779, 0.062], ["In", "4c", 0, 0.7305, 0.25]], "relaxed_in": "r²SCAN", "before_relaxation": {"source": "a calculated one from the Alexandria database", "space_group": "Cmcm", "cell": {"a": 4.861, "b": 18.538, "c": 7.776}, "sites": [["Ba", "4c", 0, 0.3746, 0.25], ["Mg", "4a", 0, 0, 0], ["Mg", "4c", 0, 0.5719, 0.25], ["Mg", "8f", 0, 0.1749, 0.0607], ["In", "4c", 0, 0.7302, 0.25]]}}, "values": {"formation_energy_eV_per_atom": -0.148, "energy_above_hull_meV_per_atom": 79, "cohesive_energy_eV_per_atom": 2.03, "band_gap_eV": 0.0, "states_at_fermi_level_per_eV_per_atom": 0.53, "unenhanced_sommerfeld_coefficient_mJ_per_K2_per_mol_of_atoms": 1.24, "density_g_per_cm3": 3.33, "volume_Å3_per_atom": 29.03, "magnetic_order": "none", "dimensions_of_bonding": 3, "is_polar": false, "nearest_neighbours_Å": {"Mg–In": 2.89, "Mg–Mg": 2.94, "Ba–Mg": 3.57}, "neighbours": {"Ba": "13 Mg at 3.57 to 4.02 Å and 2 In at 3.58 Å", "Mg1": "6 Mg (2 at 3.31 and 4 at 3.39 Å) and 4 Ba at 3.89 Å", "Mg2": "1 In at 2.89 Å, 8 Mg (4 at 3.39 and 4 at 3.42 Å) and 3 Ba (1 at 3.68 and 2 at 4.02 Å) [distorted cuboctahedron]", "Mg3": "6 Mg (1 at 2.94 and 5 at 3.31 to 3.72 Å), 3 In (1 at 2.96 and 2 at 3.00 Å) and 3 Ba (2 at 3.57 and 1 at 3.89 Å)", "In": "7 Mg (1 at 2.89, 2 at 2.96 and 4 at 3.00 Å) and 2 Ba at 3.58 Å"}, "lowest_mixture_of_other_formulas": [{"formula": "Ba2Mg17", "space_group": "R-3m", "share_of_atoms": 0.559, "formation_energy_eV_per_atom": -0.068, "structure_is_from": "the Materials Project"}, {"formula": "BaMg2In2", "space_group": "I4/mmm", "share_of_atoms": 0.294, "formation_energy_eV_per_atom": -0.421, "structure_is_from": "the Materials Project"}, {"formula": "BaMgIn", "space_group": "P4/nmm", "share_of_atoms": 0.147, "formation_energy_eV_per_atom": -0.439, "structure_is_from": "Alexandria"}], "energy_above_that_mixture_meV_per_atom": 79}, "notes_on_the_results": {"notes": ["No moments survive from a start with parallel spins."]}, "run_times": {"relaxation_and_ground_state": ["The learned potential PET-MAD, first guess at the structure, which DFT may not use (12 atoms): 12 s on 4 vCPUs (AMD EPYC).", "r²SCAN single point, 2 runs (12 atoms): 11 s (135 k-points, light settings) and 48 s (36 k-points, spin-polarised) on 4 vCPUs (Intel Xeon).", "r²SCAN single point, 2 runs (12 atoms): 9 s (320 k-points) and 10 s (135 k-points, spin-polarised, light settings) on 16 vCPUs (AMD EPYC).", "r²SCAN relaxation (12 atoms, 144 k-points, 5 steps): 13 s on 16 vCPUs (AMD EPYC).", "r²SCAN single point with band energies (12 atoms, 160 k-points, bands at 134 k-points): 19 s on 16 vCPUs (AMD EPYC).", "Together these used 18 vCPU-minutes."]}}